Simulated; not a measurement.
{"formula": "SnS", "space_group": "Pnma", "property": "Seebeck coefficient against doping and temperature", "of": {"carriers": "electrons"}, "method": {"name": "Boltzmann equation at a constant relaxation time, on r²SCAN's bands with spin–orbit coupling and without rVV10", "program": "The DFT code and BoltzTraP2 26.3.1", "known_error": "In our tests on 18 doped crystals with gaps under 1 eV in r²SCAN, it missed 76 measured coefficients by 24 μV/K in the median, and nine in ten by under 100. Our checks add no k-points between the lines that a note describes, so a value can occasionally be off by several times what they show, above all where many bands cross near an edge, as in a supercell."}, "notes": ["The undoped values hang on the gap, and the coefficient above all on the assumption that electrons and holes have the same relaxation time. At 300 K they hold only for a perfect crystal, since a real one's defects can outnumber so few carriers.", "Each mass is that of one parabolic band with as many electrons and the same conductivity or Seebeck coefficient. Those are of the electrons alone, and count the undoped crystal's own among them.", "The values without an axis are for grains of all orientations side by side.", "While one sign of carrier conducts, the coefficient depends on how the relaxation time changes with energy, and not on its length. The second set of values has scattering in proportion to the density of states, which in doped crystals missed measurements by more, nearly always falling short, and sometimes had the wrong sign.", "Doping only moves the Fermi level in the static crystal's bands, which is crude at 10²¹ per cm³. Phonon drag and polarons are left out, and whether the crystal can be so doped or so heated isn't calculated.", "The remaining notes are on the crystal's structure and ground state.", "A crystal with this formula and space group has been made, but this one began from another, predicted structure, and needn't have the same arrangement of atoms."], "caution": "Some of these results are doubtful; see the notes after them.", "structure": {"cell": {"a": 8.415, "b": 3.935, "c": 5.91}, "sites": [["Sn", "4c", 0.119, 0.25, 0.1781], ["S", "4c", 0.1735, 0.25, 0.618]], "relaxed_in": "r²SCAN+rVV10", "starting_structure": "a calculated one from the Alexandria database"}, "values": {"net_doping_per_cm3": [1e+18, 1e+19, 1e+20, 1e+21], "seebeck_coefficient_microvolt_per_K": {"300 K": [-347, -163, -48, null], "600 K": [-398, -247, -93, null], "900 K": [-129, -279, -137, null]}, "seebeck_coefficient_with_scattering_by_density_of_states_microvolt_per_K": {"300 K": [-298, -120, -21, null], "600 K": [-364, -194, -48, null], "900 K": [-219, -229, -75, null]}, "seebeck_coefficient_by_axis_microvolt_per_K": {"a": {"300 K": [-346, -163, -48, null], "600 K": [-397, -247, -95, null], "900 K": [-116, -280, -142, null]}, "b": {"300 K": [-346, -163, -47, null], "600 K": [-355, -245, -92, null], "900 K": [43, -253, -137, null]}, "c": {"300 K": [-347, -164, -48, null], "600 K": [-430, -248, -93, null], "900 K": [-361, -297, -133, null]}}, "conductivity_over_relaxation_time_1e18_per_ohm_m_s": {"300 K": [0.13, 1.3, 11, null], "600 K": [0.13, 1.2, 11, null], "900 K": [0.42, 1.2, 10, null]}, "conductivity_over_relaxation_time_by_axis_1e18_per_ohm_m_s": {"a": {"300 K": [0.14, 1.3, 11, null], "600 K": [0.14, 1.3, 11, null], "900 K": [0.44, 1.2, 11, null]}, "b": {"300 K": [0.11, 1.1, 8.9, null], "600 K": [0.11, 1.0, 8.6, null], "900 K": [0.46, 1.0, 8.2, null]}, "c": {"300 K": [0.16, 1.5, 13, null], "600 K": [0.15, 1.4, 13, null], "900 K": [0.36, 1.4, 12, null]}}, "undoped_seebeck_coefficient_microvolt_per_K": {"300 K": -69, "600 K": -45, "900 K": -40}, "undoped_seebeck_coefficient_with_scattering_by_density_of_states_microvolt_per_K": {"300 K": -372, "600 K": -221, "900 K": -174}, "undoped_seebeck_coefficient_by_axis_microvolt_per_K": {"a": {"300 K": -71, "600 K": -35, "900 K": -24}, "b": {"300 K": 299, "600 K": 182, "900 K": 139}, "c": {"300 K": -673, "600 K": -433, "900 K": -348}}, "undoped_conductivity_over_relaxation_time_1e18_per_ohm_m_s": {"300 K": 0.00019, "600 K": 0.048, "900 K": 0.39}, "undoped_conductivity_over_relaxation_time_by_axis_1e18_per_ohm_m_s": {"a": {"300 K": 0.00019, "600 K": 0.05, "900 K": 0.41}, "b": {"300 K": 0.00023, "600 K": 0.059, "900 K": 0.47}, "c": {"300 K": 0.00014, "600 K": 0.036, "900 K": 0.29}}, "undoped_carriers_of_each_sign_per_cm3": {"300 K": 780000000000000.0, "600 K": 2.2e+17, "900 K": 2e+18}, "fermi_level_above_the_conduction_band_bottom_eV": {"300 K": [-0.04, 0.04, 0.22, null], "600 K": [-0.13, -0.01, 0.2, null], "900 K": [-0.18, -0.07, 0.18, null]}, "conductivity_mass_in_electron_masses": {"300 K": [0.21, 0.21, 0.25, null], "600 K": [0.23, 0.23, 0.26, null], "900 K": [0.24, 0.25, 0.28, null]}, "seebeck_mass_in_electron_masses": {"300 K": [0.32, 0.32, 0.35, null], "600 K": [0.33, 0.33, 0.36, null], "900 K": [0.35, 0.35, 0.39, null]}, "highest_power_factor_over_relaxation_time_1e10_W_per_m_K2_s": {"300 K": 3.6, "600 K": 12, "900 K": 36}, "doping_at_that_power_factor_per_cm3": {"300 K": 2e+19, "600 K": 5e+20, "900 K": 6e+20}, "seebeck_coefficient_at_that_power_factor_microvolt_per_K": {"300 K": -135, "600 K": -55, "900 K": -92}, "with_a_coefficient_of_at_least_100_microvolt_per_K": {"highest_power_factor_over_relaxation_time_1e10_W_per_m_K2_s": {"600 K": 9.9, "900 K": 22}, "doping_at_that_power_factor_per_cm3": {"600 K": 5e+19, "900 K": 2e+20}, "seebeck_coefficient_at_that_power_factor_microvolt_per_K": {"600 K": -133, "900 K": -101}}, "gap_of_these_bands_eV": 0.47}, "ground_state": {"method": "r²SCAN+rVV10", "program": "dft", "energy_above_hull_meV_per_atom": 11, "magnetic_order": "none"}, "notes_on_the_results": {"notes": ["The undoped crystal's own electrons and holes change the coefficient by 10 μV/K or more up to 10¹⁸ per cm³ at 600 K and up to 10¹⁹ at 900 K, and the second set's often at heavier doping and lower temperature too. Those values hang on the gap, and on giving electrons and holes the same relaxation time. r²SCAN usually makes a gap too narrow. HSE06 gives these bands a gap of 0.66 eV.", "The bands have a gap of 0.47 eV, against a gap of 0.48 eV without spin–orbit coupling.", "Within 0.3 eV of their bottom, the conduction bands have minima at the zone-boundary point k = (0, 0.5, 0.5) (one valley, shared by 2 bands). Here k is in the reciprocal axes of the conventional cell. Valleys with a barrier of under 15 meV between them count as one. Where two bands cross, the interpolation can make the crossing look like a valley.", "The sums count the calculated bands' states within 1.2 eV of the band edges, with BoltzTraP2's limit on the Fermi function's argument (fd._FD_XMAX) set to 60. For the second set, our script finds the mean squared velocity at each energy in bins of 0.005 meV, on up to eight randomly shifted k-meshes.", "BoltzTraP2 interpolated the bands from 1,210 k-points that symmetry leaves distinct, and misses further points near the edges by about 1 meV. The crystal's lattice planes lie up to 8.4 Å apart, so each k-point near a band edge was put on a line of 12 across the zone, at right angles to those planes. As a check, the sums were repeated with lines of half as many, and with a Fourier series that is smoother from one line to the next, each time with other random shifts. That changes the given tables of Seebeck coefficients and conductivities by 4% or less, with a coefficient's size taken as at least 86 μV/K and at most 500.", "A null Seebeck coefficient at one doping is where the Fermi level would lie over 0.5 eV beyond the gap, which wasn't calculated.", "The highest power factor is sought among the dopings of 10¹⁷ to 10²¹ per cm³ that give the coefficient the carriers' own sign, and leave the Fermi level within 0.5 eV of the gap. At 600 and 900 K it is still rising at one of those limits. At 600 and 900 K its coefficient is under 100 μV/K in size, so the carriers' own conduction of heat would leave a poor thermoelectric.", "The remaining notes are on the crystal's structure and ground state.", "The crystal lies 11 meV per atom above another structure of this formula, a measured one (COD 8104281) in space group Pnma too but with its atoms arranged differently.", "In r²SCAN+rVV10, a gap as narrow as this crystal's is often half the real one, or less."]}, "run_times": {"this_property": ["r²SCAN single point, 2 runs (8 atoms): 7 s (48 k-points) and 12 s (210 k-points) on 4 vCPUs (AMD EPYC).", "r²SCAN single point with band energies (8 atoms, 120 k-points, bands at 139 k-points): 9 s on 16 vCPUs (AMD EPYC).", "r²SCAN single point with band energies, 4 runs (8 atoms, 120 k-points): from 9 s (bands at 18 k-points) to 12 s (bands at 17 k-points) on 4 vCPUs (AMD EPYC), summing to 40 s.", "r²SCAN+SOC single point with band energies, 4 runs (8 atoms, 96 k-points): from 17 s (bands at 48 k-points) to 25 s (bands at 73 k-points) on 16 vCPUs, summing to 84 s.", "r²SCAN+SOC single point with band energies, 4 runs (8 atoms, 96 k-points): from 1.8 min to 3.4 min (both of those: bands at 211 k-points) on 4 vCPUs (Intel Xeon), summing to 11 min.", "BoltzTraP2, band interpolation and Boltzmann transport, 3 runs (8 atoms, 5 bands): from 19 s to 47 s (both of those: 1,210 irreducible k-points) on 4 vCPUs (AMD EPYC), summing to 1.8 min.", "BoltzTraP2, band interpolation and search for valleys (8 atoms, 5 bands, 371 irreducible k-points): 11 s on 4 vCPUs (AMD EPYC).", "Together these used 81 vCPU-minutes."]}}